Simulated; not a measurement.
{"formula": "La2Co2SnSi", "space_group": "P4mm", "property": "Bader charges", "method": {"name": "r²SCAN, with Bader's analysis of the density", "program": "our DFT code", "known_error": "In our tests on over 100 crystals, our DFT code's and VASP's mean charges of an element differed by 0.01 e in the median, and by about 0.3 e at most, in perchlorates, where our DFT code's match a calculation with all the electrons."}, "notes": ["A Bader charge is not an oxidation state: in a salt it's usually smaller, and in an alloy it also counts how the atoms share the space.", "Our own script averages the atoms' charges, and gives any maximum of the density on a bond between two like atoms of a non-metal or metalloid to those atoms.", "Electrons between the atoms, as in an electride, count as an atom's unless the density has a maximum there.", "The values leave out spin–orbit coupling.", "The remaining notes are on the crystal's structure and ground state.", "r²SCAN puts the magnetic metals Cr, Fe and Co too low in energy beside many of their compounds, so one that has been made can seem unstable, most of all where that element is among its competing phases.", "r²SCAN can give a metal moments that are too large, or that the real one lacks, and can choose the wrong order."], "caution": "The crystal's structure or ground state is in some doubt; see the notes after the results.", "values": {"mean_charges_e": {"La": 1.3, "Co": -0.4, "Sn": -0.91, "Si": -0.9}, "mean_basin_volumes_Å3": {"La": 25.2, "Co": 15.2, "Sn": 29.4, "Si": 24.6}}, "structure": {"cell": {"a": 4.429, "c": 6.869}, "sites": [["La", "1a", 0, 0, 0], ["La", "1b", 0.5, 0.5, 0.3932], ["Co", "2c", 0.5, 0, 0.7202], ["Sn", "1a", 0, 0, 0.5084], ["Si", "1b", 0.5, 0.5, 0.8668]], "relaxed_in": "r²SCAN", "starting_structure": "a calculated one from the Open Quantum Materials Database"}, "ground_state": {"method": "r²SCAN", "program": "our DFT code", "energy_above_hull_meV_per_atom": 133, "magnetic_order": "ferromagnetic", "kind_of_order_is_decided_in_this_method": false}, "notes_on_the_results": {"notes": ["The remaining notes are on the crystal's structure and ground state.", "The magnetic order is undecided, since the lowest states are too close to rank with confidence."]}, "run_times": {"this_property": ["Our DFT code, r²SCAN single point with Bader charges (6 atoms, 800 k-points, spin-polarised): 1.9 min on 4 vCPUs (AMD EPYC)."]}}